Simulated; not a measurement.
{"fragment": "CHCCH", "formula": "C3H2", "covered_by": "O*, 15 in the cell, or 13.0 a nm²", "face": "NiSi(111)", "about": "Part of a network of reactions for the thermal atomic layer deposition of NiSi on itself. The slab was cut from the crystal at rev-vdW-DF2's lattice (a = 5.156, b = 3.364, c = 5.600 Å), and is 8.2 Å thick, with its lowest 57% of atoms held and Ni and Si outermost. In rev-vdW-DF2 it had the lowest surface energy, by only 1 to 3%, of 39 endings of 9 low-index faces that aren't polar, each in its smallest cell, at chemical potentials midway between those of the film's equilibria with its two neighbouring solids. In rev-vdW-DF2's tests of this slab with Cl, CO and an adatom, a finer k-mesh than the energies' moved an energy of adsorption by up to 0.01 eV (0.8%), a wider cell (where the site was the same) by 0.009 eV (0.7%), and more held layers by 0.03 eV (2.3%), where the percentages are of those energies' mean size.", "method": "Plane-wave PAW DFT in our DFT code. rev-vdW-DF2 made the structures and vibrations, from starts that learned potentials proposed, and r²SCAN+rVV10, optB88-vdW and RPBE are single points on those structures. optB88-vdW is close kin to rev-vdW-DF2, so their agreement shows little. RPBE has no dispersion, so it binds large fragments too weakly, to the slab and to each other. A star marks what is adsorbed. Energies are electronic, with no zero-point energy unless they say so. PET-MAD ran with D3 dispersion. The slab is Ni42Si48, with its lowest 51 atoms held, in a cell of 1.16 nm² by 25 Å, with a dipole correction. Its k-mesh is 2×2 shifted for structures and 3×3 shifted for energies, which are extrapolated from a Gaussian smearing of 0.2 eV. Each energy had a search for lower electronic states. rev-vdW-DF2's also tested for a magnet, and the other methods have spin only where it found one. In a bond or a structure the slab's atoms are marked (s) and the layer's (l), and z is from the slab's highest atom under the layer alone. Atoms count as bonded within 1.22 times the sum of their covalent radii plus 0.1 Å, and hollows of different stacking aren't told apart. Wavenumbers are with the slab held still, so by the reduced mass the stretch of a bond to one of its atoms is too low, by up to about half where that atom is much the lighter. The layer is held still too, so the stretch of a heavy atom's bond to one of its light atoms can be several times too low. The layer's copies are spectators, and whatever the equation names is added to them. Every structure has that same count, which stay whole on the slab but are arranged anew, and its energy is taken against the layer alone, as its own search arranged it, which needn't be the lowest way. What is added can squeeze the spectators into the rest of a small cell, which can cost more than on a wide face at this coverage. Only a metal atom that is added, bare or in a complex, may bond to spectators, and not if one of its ligands is their like. Any other bond to one counts as another species, and so as another step. Whether such a layer would form, or last at a process's temperature, isn't tested here.", "the_layer_alone_in_rev-vdW-DF2": {"copies_by_their_bonds": {"O to 2 Si": 9, "O to 1 Ni and 2 Si": 3, "O to 2 Ni and 1 Si": 2, "O to 3 Si": 1}, "copies_under_a_slab_atom": 1, "it_rebuilds_the_face": "It moves atoms of the slab by up to about 1.6 Å."}, "known_errors": ["Against 9 binding energies of H, O and small molecules on Ru, Rh and Ir, derived from measurements, the mean absolute error was 0.33 eV (29% of the mean size) in rev-vdW-DF2, 0.49 (43%) in r²SCAN+rVV10, 0.33 (29%) in optB88-vdW and 0.29 (25%) in RPBE. In rev-vdW-DF2, all of them were too strong. RPBE's error is mostly that of NH₃ and two alkanes, which it binds too weakly or not at all. In rev-vdW-DF2, 7 differences between them of over 0.2 eV (0.61 on average) were 25% off, and 100% had the right sign. So rev-vdW-DF2 missed our pass mark (0.2 eV and 25%, with differences under 50% off and 85% right in sign). Trends between faces are barely tested. No measured case had a halogen, a precursor or a large ligand, or was on Mo or a compound.", "That check is of clean faces. Among spectators only two values were checked, water's binding among O on Ru and CO's barrier to burning among O on Rh (with 0.44 of a layer, against the measured 0.5), and the mean absolute error was 0.18 eV (20% of the mean size) in rev-vdW-DF2, 0.33 (37%) in r²SCAN+rVV10, 0.18 (21%) in optB88-vdW and 0.27 (30%) in RPBE. These are too few for a pass.", "A lower arrangement may exist. A fragment that is no step's reactant has seldom had such a start.", "Of 161 random states and tops on covered faces, a search twice as long from another seed found one lower by over 0.1 eV for 29 (18%), by 1.12 eV at most, and only a higher one for 25. It found one for 1 of the 2 that had none.", "In 14 random cases with no spin in the narrower cells, VASP's r²SCAN+rVV10 gave the saddles' heights over their two ends within 0.008 eV of this program's on average (1.0% of their mean size), and 0.04 eV at worst."], "search": "The learned potential PET-MAD relaxed 118 starts, and then 96 changes to the lowest. Some were set aside, as one of the slab's atoms left its site (35 starts); it bonded to a spectator (8 starts); two spectators came within bonding distance (3 starts); it broke up (2 starts). Another learned potential relaxed the lowest again. DFT relaxed 3 of the proposed structures.", "reaction": "3 CH4(g) → CHCCH* + 5 H2(g)", "its_energy_eV": {"covered": {"r²SCAN+rVV10": 3.1, "optB88-vdW": 3.29, "RPBE": 4.5, "signs": "agree"}, "clean": {"rev-vdW-DF2": 3.23, "r²SCAN+rVV10": 3.44, "optB88-vdW": 3.29, "RPBE": 4.26}}, "rise_from_the_clean_face_eV": {"r²SCAN+rVV10": -0.34, "optB88-vdW": 0.0, "RPBE": 0.24, "signs": "differ, but only by RPBE's"}, "in_rev-vdW-DF2": {"bonded": "C to 2 Si; C to 1 Ni and 1 Si (×2)", "bonded_on_the_clean_face": "C to 1 Ni and 1 Si (×2); C to 2 Si", "bonds_to_the_slab_Å": {"C1–Si(s)": [1.84, 1.86], "C3–Si(s)": [1.86], "C3–Ni(s)": [2.16], "C4–Si(s)": [1.85], "C4–Ni(s)": [2.1]}, "own_bonds_Å": {"C1–H2": 1.11, "C1–C3": 1.49, "C3–C4": 1.42, "C4–H5": 1.09}, "bader_charge_e": -2.74, "bader_charges_e": {"C1": -1.32, "H2": 0.08, "C3": -0.73, "C4": -0.84, "H5": 0.07}, "work_function_eV": {"the_layer_alone": 6.0, "with_it": 5.55}, "wavenumbers_cm-1": "324 412 457 487 577 699 762 784 906 1079 1107 1210 1309 2911 3047", "to_the_nearest_spectators_Å": ["C3–O(l) 2.65", "C1–O(l) 2.66", "C1–O(l) 2.75"], "structure_Å": "C1 0.00 0.00 0.21; H2 0.04 -0.35 1.26; C3 0.59 1.36 0.06; C4 1.61 1.86 0.92; H5 1.84 1.35 1.86; Si(s) -1.70 -0.56 -0.30; Si(s) 1.35 -0.96 -0.61; Si(s) 0.31 2.40 -1.47; Ni(s) 2.56 0.99 -0.74; Si(s) 2.42 3.38 0.23; O(l) 1.35 3.66 -1.03; O(l) -2.57 0.24 0.87; O(l) -1.58 -2.22 -0.14"}, "notes_on_the_results": {"doubts": ["CHCCH*, with the layer, moves an atom of the slab by about 2.1 Å, so it doesn't simply lie on the face as that was cut."]}, "run_times": ["a search for a fragment's layers with the learned potential PET-MAD (111 atoms): 2,216 s on 16 vCPUs (AMD EPYC).", "anneals by molecular dynamics, and relaxations with a learned potential, and not DFT (105 atoms): 117 s on one shared H100.", "relaxations with a learned potential, and not DFT, 2 runs (105 to 110 atoms): 2 s each on one shared H100.", "rev-vdW-DF2 relaxation of a slab in our DFT code, 6 runs (105 to 110 atoms): 101 to 407 s each on 16 vCPUs (AMD EPYC, Intel Xeon).", "rev-vdW-DF2 single point on a slab in our DFT code, with a search for lower electronic states, 6 runs (105 to 110 atoms): 35 to 703 s each on 16 vCPUs (AMD EPYC, Intel Xeon).", "a search for a fragment's poses with the learned potential PET-MAD (95 atoms): 538 s on 16 vCPUs (AMD EPYC).", "a search for a fragment's poses among spectators with the learned potential PET-MAD (110 atoms): 1,758 s on 16 vCPUs (AMD EPYC).", "r²SCAN+rVV10 single point on a slab in our DFT code, with a search for lower electronic states, 3 runs (105 to 110 atoms): 152 to 448 s each on 16 vCPUs (AMD EPYC, Intel Xeon).", "optB88-vdW single point on a slab in our DFT code, with a search for lower electronic states, 3 runs (105 to 110 atoms): 48 to 137 s each on 16 vCPUs (AMD EPYC, Intel Xeon).", "RPBE single point on a slab in our DFT code, with a search for lower electronic states, 3 runs (105 to 110 atoms): 43 to 63 s each on 16 vCPUs (AMD EPYC).", "rev-vdW-DF2 force constants of an adsorbate by finite differences in our DFT code (110 atoms): 625 s on 16 vCPUs (AMD EPYC)."]}